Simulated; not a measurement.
{"step": "RhF2* + H* → RhF* + HF*", "face": "Rh(111)", "about": "Part of a network of reactions for the thermal atomic layer deposition of Rh on itself. The slab was cut from the crystal at rev-vdW-DF2's lattice (a = 3.811 Å), and is 6.6 Å thick, with its lowest 50% of atoms held. In rev-vdW-DF2's tests of this slab with Cl, CO and an adatom, a finer k-mesh than the energies' moved an energy of adsorption by up to 0.01 eV (0.6%), a wider cell (where the site was the same) by 0.04 eV (2.1%), and more held layers by 0.06 eV (3.0%), where the percentages are of those energies' mean size. The clean slab has no moment in rev-vdW-DF2, but r²SCAN+rVV10 has a magnetic state that is 3 meV an atom lower, which isn't used.", "method": "Plane-wave PAW DFT in our DFT code. rev-vdW-DF2 made the structures and vibrations, from starts that learned potentials proposed, and r²SCAN+rVV10, optB88-vdW and RPBE are single points on those structures. optB88-vdW is close kin to rev-vdW-DF2, so their agreement shows little, and RPBE has no dispersion, so it binds large fragments too weakly. A star marks what is adsorbed. Each fragment is alone in its cell on a clean face, where a film that grows is crowded and rough. Energies are electronic, with no zero-point energy unless they say so. The slab is Rh64, with its lowest 32 atoms held, in a cell of 1.01 nm² by 22.5 Å, with a dipole correction. Its k-mesh is 2×2 shifted for structures and 3×3 shifted for energies, which are extrapolated from a Gaussian smearing of 0.2 eV. Each energy had a search for lower electronic states. rev-vdW-DF2's also tested for a magnet, and the other methods have spin only where it found one. Wavenumbers are with the slab held still, so by the reduced mass the stretch of a bond to one of its atoms is too low, by up to about half where that atom is much the lighter. Reactants and products are each at their lowest found, and apart, from runs that aren't among those timed here. Atoms count as bonded within 1.22 times the sum of their covalent radii plus 0.1 Å, and hollows of different stacking aren't told apart.", "search": "The learned potential PET-MAD began 18 scans and 40 guesses with the bonds half made, and refined the lowest, which it also tried at 24 other places. Another learned potential climbed from 32 copies of the lowest tops. DFT tried 1 of the lowest paths, and a lower one may exist. Moves between sites and conformers are taken to be faster than the step. One calculator jumped between all these structures, which is the likely cause of any warning on its trajectory's energy.", "known_errors": ["Against 15 barriers of small molecules on Ru, Rh, Ir and NiAl, derived from measurements (three are those of functionals that match molecular beams, one of them RPBE), the mean absolute error was 0.41 eV (46% of the mean size) in rev-vdW-DF2, 0.50 (55%) in r²SCAN+rVV10, 0.35 (39%) in optB88-vdW and 0.16 (18%) in RPBE. On average rev-vdW-DF2 put the 7 from the gas 0.56 eV (77%) too low, the 5 splittings on the surface 0.29 eV (31%) too low and the 3 recombinations 0.28 eV (22%) too high. In rev-vdW-DF2, 29 differences between them of over 0.2 eV (0.87 on average) were 58% off, and 86% had the right sign. So rev-vdW-DF2 missed our pass mark (0.2 eV and 25%, with differences under 50% off and 85% right in sign). RPBE met it. Trends between faces are barely tested. No measured case had a halogen, a precursor or a large ligand, or was on Mo or a silicide.", "In all 26 whole reactions that were checked against tabulated enthalpies (of metal halides, carbonyls and RuO₄), all four methods put the way from the gaseous precursor to the film too far uphill, by a mean 1.6 to 1.9 eV a molecule (47% to 57% of the mean size). Their spread doesn't show this error, and how it's shared among the steps is unknown.", "A random 162 steps were searched again on PET-MAD alone, about three times as hard and from another seed. In rev-vdW-DF2 its top was over 0.1 eV lower (about 14% of a typical barrier) in 24, and that much higher in 11. Only 10 of the lower ones were converged saddles that lead to the products, and those were at most 0.5 eV lower.", "As a test of the program alone, VASP made r²SCAN+rVV10 single points on the same structures for 1099 steps of smaller fragments without spin. Its barriers differed from our DFT code's by a mean 0.004 eV (0.6% of their mean size), and by at most 0.03."], "outcome": "The top is a saddle that was converged on DFT's forces, with a negative curvature along its mode. DFT relaxations from its two sides gave the structures before and after it. Those could stop at 0.05 eV/Å, so either may be a shelf and no true minimum. It's the highest point of a path of several stages, not all of which DFT followed.", "top_above_the_reactants_eV": {"rev-vdW-DF2": 0.9, "r²SCAN+rVV10": 1.09, "optB88-vdW": 0.92, "RPBE": 0.84, "range": "0.25 eV, 27% of their mean size (0.19 eV without RPBE)"}, "reaction_energy_eV": {"rev-vdW-DF2": 0.43, "r²SCAN+rVV10": 0.81, "optB88-vdW": 0.48, "RPBE": -0.03, "range": "0.84 eV, 192% of their mean size (0.38 eV without RPBE)", "signs": "too near zero to tell"}, "rates": {"about": "By transition-state theory, at kT/h over the highest in free energy of the top and the two sides, with no tunnelling, diffusion or count of equivalent paths. Where two fragments meet, a constant is per site, and is to be multiplied by both coverages. The adsorbate's atoms vibrate harmonically on a rigid slab, with imaginary modes and those under 50 cm⁻¹ raised to that, which understates the entropy of what is loosely bound.", "°C": [200, 300, 400], "forward": {"rev-vdW-DF2_zero_point_change_to_the_top_eV": -0.09, "rev-vdW-DF2_prefactor_over_the_top_at_300_°C_per_s": "2.2e+13", "log10_rate_constant_per_s": {"rev-vdW-DF2": [4.7, 6.3, 7.4], "r²SCAN+rVV10": [2.7, 4.6, 6.0], "optB88-vdW": [4.4, 6.1, 7.2], "RPBE": [5.3, 6.8, 7.8], "range": [2.6, 2.2, 1.8], "range_without_RPBE": [2.0, 1.7, 1.4]}}, "backward": {"rev-vdW-DF2_zero_point_change_to_the_top_eV": -0.13, "rev-vdW-DF2_prefactor_over_the_top_at_300_°C_per_s": "4.4e+10", "log10_rate_constant_per_s": {"rev-vdW-DF2": [7.0, 7.6, 8.0], "r²SCAN+rVV10": [9.1, 9.3, 9.5], "optB88-vdW": [7.4, 7.9, 8.3], "RPBE": [2.7, 4.1, 5.0], "range": [6.4, 5.2, 4.5], "range_without_RPBE": [2.1, 1.7, 1.5]}}}, "in_rev-vdW-DF2": {"apart": {"RhF2*": "Rh to 4 Rh; F to 1 Rh (×2)", "H*": "H to 3 Rh", "RhF*": "Rh to 3 Rh", "HF*": "no bond to the slab"}, "along_the_path": {"before": {"eV_against_the_top_on_the_structures_mesh": -0.92, "parting_Rh1–F3_Å": 2.0, "forming_F3–H4_Å": 3.51, "bonded": "Rh to 4 Rh; F to 1 Rh (×2); H to 3 Rh"}, "top": {"eV_against_the_top_on_the_structures_mesh": 0.0, "parting_Rh1–F3_Å": 2.06, "forming_F3–H4_Å": 1.26, "bonded": "Rh to 3 Rh; F to 1 Rh; H to 1 Rh"}, "after": {"eV_against_the_top_on_the_structures_mesh": -0.12, "parting_Rh1–F3_Å": 2.21, "forming_F3–H4_Å": 1.0, "bonded": "Rh to 3 Rh; F to 1 Rh"}}, "at_the_top": {"bonds_to_the_slab_Å": {"Rh1–Rh(s)": [2.45, 2.58, 3.07], "F2–Rh(s)": [2.15], "H4–Rh(s)": [1.88]}, "own_bonds_Å": {"Rh1–F2": 1.99, "Rh1–F3": 2.06, "F3–H4": 1.26}, "bader_charge_e": -0.38, "bader_charges_e": {"Rh1": 0.55, "F2": -0.6, "F3": -0.62, "H4": 0.3}, "work_function_eV": {"clean": 5.43, "with_it": 5.49}, "d_band_centre_of_the_bonded_atoms_when_clean_eV": -1.77, "largest_move_of_a_slab_atom_Å": 0.06, "wavenumbers_cm-1": "882i 45 81 103 166 182 249 282 408 463 472 703", "structure_Å": "Rh1 0.00 0.00 2.12; F2 -1.54 1.26 2.12; F3 1.29 -1.55 2.54; H4 1.24 -2.26 1.50; Rh(s) -0.74 -1.00 0.01; Rh(s) 0.66 1.38 0.05; Rh(s) 2.00 -0.94 0.00; Rh(s) -2.08 1.40 0.04; Rh(s) 0.66 -3.30 0.05"}}, "run_times": ["a search for a fragment's poses with the learned potential PET-MAD (67 atoms): 339 s on 16 vCPUs (AMD EPYC).", "a search for a step's saddles with the learned potential PET-MAD (68 atoms): 1,650 s on 16 vCPUs (AMD EPYC).", "rev-vdW-DF2 search for a saddle and its ends in our DFT code, with the learned potential PET-MAD choosing the steps, 2 runs (68 atoms): 507 to 574 s each on 16 vCPUs (AMD EPYC).", "rev-vdW-DF2 relaxation of a slab in our DFT code (64 atoms): 27 s on 16 vCPUs (AMD EPYC).", "rev-vdW-DF2 single point on a slab in our DFT code, with a search for lower electronic states, 3 runs (64 to 68 atoms): 21 to 414 s each on 16 vCPUs (AMD EPYC).", "r²SCAN+rVV10 single point on a slab in our DFT code, with a search for lower electronic states, 2 runs (64 to 68 atoms): 103 to 174 s each on 16 vCPUs (AMD EPYC).", "optB88-vdW single point on a slab in our DFT code, with a search for lower electronic states, 2 runs (64 to 68 atoms): 43 to 74 s each on 16 vCPUs (AMD EPYC).", "RPBE single point on a slab in our DFT code, with a search for lower electronic states, 2 runs (64 to 68 atoms): 26 to 56 s each on 16 vCPUs (AMD EPYC).", "searches for saddles and their ends with a learned potential, and not DFT (68 atoms): 7 s on one shared H100.", "rev-vdW-DF2 force constants of an adsorbate by finite differences in our DFT code (68 atoms): 355 s on 16 vCPUs (AMD EPYC)."]}